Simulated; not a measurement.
{"formula": "ZrVO4", "space_group": "Cmmm", "property": "relaxed structure and formation energy", "method": {"name": "r²SCAN+U (U = 1 eV on V)", "program": "dft", "known_error": "On oxides and halides with a U in our tests, it missed measured formation enthalpies by 0.03 eV per atom and volumes by 1% on average. Its competing phases and elements may have used any of our builds. Put on one zero, their energies agreed within 0.13 meV per atom in nine of ten, but about one magnetic run in fifty ended in another state."}, "notes": ["A learned potential took the relaxation's first steps, and DFT finished it. No distortion of lower symmetry was looked for, except any that an order of spins or orbitals brings, so the crystal may be unstable against one.", "The hull is built from a list of measured and predicted phases of these elements, in the same method. Most of those were relaxed by a learned potential and then loosely by DFT, which in a few left the potential's cell as it was.", "The energies of the metals with a U, and of O₂, F₂ and Cl₂, each have a shift that is fitted to measured formation enthalpies.", "A label such as O1 counts that element's sites, in the structure's order.", "The formation energy is relative to ω-Zr (not its usual form), V's fitted energy and O₂'s fitted energy.", "Its gap is called direct or indirect in the zone of the magnetic cell, which is 4 times as large as the crystal's primitive cell and folds its bands.", "In our tests on six oxides and oxyhalides of Ti or V with one d electron, the gap in r²SCAN with a U was 0.1 to 0.7 eV too narrow in three, but about 0.8 too wide in the three whose measured gaps are only 0.1 to 0.2 eV.", "r²SCAN+U can choose the wrong magnetic order, or give one to a crystal that really has none.", "A U can give moments to a compound with one d electron that really has none, as it does the metal SrVO₃, and VO₂, whose ions really pair."], "caution": "Some of these results are doubtful; see the notes after them.", "values": {"formation_energy_eV_per_atom": -3.053, "energy_above_hull_meV_per_atom": 100, "band_gap_eV": 0.96, "gap_is_direct": false, "least_direct_gap_eV": 1.24, "density_g_per_cm3": 5.03, "volume_Å3_per_atom": 11.33, "magnetic_order": "antiferromagnetic", "kind_of_order_is_decided_in_this_method": false, "net_moment_μB_per_formula_unit": 0.0, "dimensions_of_bonding": 3, "is_polar": false, "nearest_neighbours_Å": {"V–O": 1.89, "Zr–O": 2.09}, "neighbours": {"Zr": "6 O at 2.09 Å [ZrO₆ octahedron, angles 82 to 98°]", "V": "6 O (2 at 1.89 and 4 at 2.00 Å) [VO₆ octahedron, angles 76 to 104°]", "O1": "1 V at 1.89 Å and 2 Zr at 2.09 Å", "O2": "2 V at 2.00 Å and 1 Zr at 2.09 Å"}, "shortest_distances_of_other_pairs_Å": {"Zr–Zr": 3.15, "V–V": 3.15, "Zr–V": 3.62}, "lowest_mixture_of_other_formulas": [{"formula": "ZrO2", "space_group": "P2_1/c", "share_of_atoms": 0.5, "formation_energy_eV_per_atom": -3.841, "structure_is_from": "the Materials Project"}, {"formula": "VO2", "space_group": "P2_1/c", "share_of_atoms": 0.5, "formation_energy_eV_per_atom": -2.465, "structure_is_from": "our own calculations"}], "energy_above_that_mixture_meV_per_atom": 100}, "structure": {"cell": {"a": 6.51, "b": 6.636, "c": 3.149}, "sites": [["Zr", "2a", 0, 0, 0], ["V", "2c", 0.5, 0, 0.5], ["O", "4h", 0.2104, 0, 0.5], ["O", "4i", 0, 0.3149, 0]], "relaxed_in": "r²SCAN+U (U = 1 eV on V)", "before_relaxation": {"source": "a calculated one from the Alexandria database", "space_group": "Cmmm", "cell": {"a": 6.62, "b": 6.734, "c": 3.181}, "sites": [["Zr", "2a", 0, 0, 0], ["V", "2c", 0.5, 0, 0.5], ["O", "4h", 0.2094, 0, 0.5], ["O", "4i", 0, 0.3149, 0]]}}, "notes_on_the_results": {"notes": ["Through its 6 O, Zr shares edges with 2 Zr, and corners with 8 V. Through its 6 O, V shares edges with 2 V, and corners with 8 Zr.", "Another structure of this formula, one from Alexandria in space group P2/c, lies 94 meV per atom below the crystal. That structure has a formation energy of −3.147 eV per atom and 10.4 Å³ per atom, and is listed with 12 atoms in its primitive cell. On its own mesh of k-points, that structure's gap is 0.8 eV in r²SCAN+U (a full calculation may find another magnetic order, and a gap that differs by about 1 eV).", "The magnetic order is undecided, since the lowest states are too close to rank with confidence.", "The gap depends on the order: in r²SCAN+U and on the same k-points, another state, with a net moment of 1.0 μB per formula unit, has a gap that is 0.12 eV narrower.", "Occupations of the d shells' natural orbitals, out of 1 for each spin, with U = 1 eV on V: V, majority 0.98, 0.37, 0.30, 0.21 × 2 and minority 0.30, 0.29, 0.17, 0.16, 0.09.", "The electrons with a U may settle in several states, and this is the lowest that a search found in this cell."]}, "run_times": {"relaxation_and_ground_state": ["The learned potential PET-OMat, first guess at the structure, which DFT may not use (6 atoms): 7 s on 4 vCPUs (Intel Xeon).", "r²SCAN+U single point, 16 runs: from 6 s (6 atoms, 128 k-points, spin-polarised) to 29 s (12 atoms, 160 k-points, spin-polarised, light settings) on 4 vCPUs (AMD EPYC), summing to 3.2 min.", "r²SCAN+U single point, 9 runs (spin-polarised): from 7 s (12 atoms, 192 k-points, light settings) to 19 s (24 atoms, 128 k-points) on 16 vCPUs (AMD EPYC), summing to 1.9 min.", "r²SCAN+U search for the lowest filling of the orbitals, 2 runs (spin-polarised, light settings): 12 s (24 atoms, 18 k-points) and 14 s (6 atoms, 54 k-points) on 4 vCPUs (AMD EPYC).", "r²SCAN+U relaxation (6 atoms, 250 k-points, spin-polarised, 6 steps): 17 s on 4 vCPUs (AMD EPYC).", "r²SCAN+U single point with band energies, 3 runs (24 atoms, 128 k-points, spin-polarised): from 19 s (bands at 20 k-points) to 31 s (bands at 115 k-points) on 16 vCPUs (AMD EPYC), summing to 74 s.", "Together these used 67 vCPU-minutes."]}}